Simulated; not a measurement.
{"formula": "LaIrSi", "space_group": "P2_13", "property": "electric field gradients and quadrupole couplings", "method": {"name": "r²SCAN", "program": "dft", "known_error": "These runs use's own PAW data, which differ from the ground state's."}, "notes": ["The gradients are for atoms at rest. Vzz is the tensor's principal value of largest size. A coupling is the size of eQVzz/h, for the isotope's tabulated quadrupole moment Q (Stone, IAEA, INDC(NDS)-0833, 2021).", "Spin–orbit coupling is left out, which can move the gradients at and beside Ir. In our tests it moved some heavy elements' by next to nothing, and Bi's in Bi₂Se₃ by over half."], "caution": "Some of these results are doubtful; see the notes after them.", "values": {"sites": {"La": {"Vzz_1e21_V_per_m2": 0.37, "asymmetry": 0.0, "isotope": "139La", "quadrupole_coupling_size_MHz": 1.87, "highest_NQR_line_MHz": 0.4}, "Ir": {"Vzz_1e21_V_per_m2": 37.4, "asymmetry": 0.0, "Vzz_axis": "along ⟨111⟩", "isotope": "191Ir", "quadrupole_coupling_size_MHz": 737, "highest_NQR_line_MHz": 369}, "Si": {"Vzz_1e21_V_per_m2": 4.97, "asymmetry": 0.0}}}, "structure": {"cell": {"a": 6.412}, "sites": [["La", "4a", 0.1114, 0.1114, 0.1114], ["Ir", "4a", 0.8247, 0.8247, 0.8247], ["Si", "4a", 0.4069, 0.4069, 0.4069]], "relaxed_in": "r²SCAN", "starting_structure": "a measured one from the Crystallography Open Database"}, "ground_state": {"method": "r²SCAN", "program": "dft", "energy_above_hull_meV_per_atom": 0, "magnetic_order": "none"}, "notes_on_the_results": {"notes": ["Among the atoms of Ir, Vzz lies along 4 different directions.", "By Löwdin's projections in the DFT code, Ir's d orbitals hold 8.16 electrons, and dxy + dx²−y² − (dxz + dyz)/2 − dz² is −0.20, with z along the axis of Vzz. These counts move charge from anions to cations, so they compare only between sites with like neighbours, and to about 0.03 electron. A positive imbalance makes Vzz more positive, but uneven p orbitals, which aren't counted, often outweigh it.", "The gradient at Ir is less sure than the known error says.", "At La and Si, a coarser mesh of k-points may change the gradient by up to a quarter, or by 0.04 × 10²¹ V/m² where it is small.", "The remaining notes are on the crystal's structure and ground state.", "Learned potentials relaxed some other structures of this formula and put them higher, and DFT didn't calculate them, so one may still be lower."]}, "run_times": {"this_property": ["r²SCAN single point with electric field gradients (12 atoms, 686 k-points): 39 s on 4 vCPUs (Intel Xeon).", "r²SCAN single point with electric field gradients on a coarser k-mesh as a check (12 atoms, 432 k-points): 33 s on 4 vCPUs (Intel Xeon).", "r²SCAN single point (12 atoms, 432 k-points): 20 s on 4 vCPUs (AMD EPYC).", "Together these used 6.1 vCPU-minutes."]}}